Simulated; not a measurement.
{"formula": "Mn3Pd12Pt", "space_group": "P4/mmm", "property": "magnetic moments under pressure", "method": {"name": "r²SCAN, from cells of slightly less and more volume with the shape and atoms relaxed, at 0 K", "program": "dft", "known_error": "In our tests of r²SCAN on three strongly magnetic metals, the net moment's fall with pressure was within 12% of the measured one in two of them, but three times too small in YFe₂, and in 29 crystals whose d ln m/d ln V was 1 or more, another meta-GGA found no magnetic order in half, and typically differed by a factor of two in the rest."}, "notes": ["The values leave out spin–orbit coupling.", "The remaining notes are on the crystal's structure and ground state.", "r²SCAN can give a metal moments that are too large, or that the real one lacks, and can choose the wrong order."], "values": {"log_moment_slope_with_log_volume": 0.33, "hydrostatic_bulk_modulus_GPa": 172}, "structure": {"cell": {"a": 3.896, "c": 15.709}, "sites": [["Mn", "1a", 0, 0, 0], ["Mn", "2g", 0, 0, 0.2488], ["Pd", "1c", 0.5, 0.5, 0], ["Pd", "1d", 0.5, 0.5, 0.5], ["Pd", "2h", 0.5, 0.5, 0.2487], ["Pd", "4i", 0, 0.5, 0.1245], ["Pd", "4i", 0, 0.5, 0.3728], ["Pt", "1b", 0, 0, 0.5]], "relaxed_in": "r²SCAN", "starting_structure": "a calculated one from the Alexandria database"}, "ground_state": {"method": "r²SCAN", "program": "dft", "energy_above_hull_meV_per_atom": 21, "magnetic_order": "ferromagnetic"}, "notes_on_the_results": {"notes": ["With 2% less and more volume (steps of 0.02 in ln V), and the shape and atoms relaxed, in the same magnetic order, the pressure changes by +3.63 and −3.26 GPa, which is a bulk modulus of 172 GPa. Each 1% of volume changes a by 0.33% and c by 0.33%.", "The integral of the spin density's size, which is 1.07 μB per atom, changes by −0.71% when squeezed and by +0.62% when stretched, so d ln m/d ln V is 0.33. The net moment changes by −0.113 and +0.100 μB per formula unit."]}, "run_times": {"this_property": ["r²SCAN relaxation in a fixed cell, 5 runs (16 atoms, 392 k-points, spin-polarised): from 46 s (1 step) to 68 s (3 steps) on 16 vCPUs (Intel Xeon), summing to 4.8 min."]}}